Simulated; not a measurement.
{"material": "amorphous Zr₀.₆Dy₀.₄O₁.₅₄N₀.₁₇ on Ge", "family": "amorphous insulators on silicon, germanium and other cubic channels", "design": {"channel": "Ge", "host": "Zr", "guest": "Dy", "share": 0.4, "nitrogen": 0.1}, "what": "one cell of amorphous Zr₀.₆Dy₀.₄O₁.₅₄N₀.₁₇", "formula": "Dy14Zr21N6O54", "method": "Quenched from the melt with the learned potential PET-MAD, which also gave the vibrations, and relaxed with its cell in r²SCAN (our DFT code). The gap with vibrations is from one snapshot, so its difference from the gap at rest is noisy. A gap is at Γ. It passes over one filled level for every 20 anions, and up to as many empty ones that are spread over fewer than ten atoms. The optical permittivity is from r²SCAN in VASP.", "check_against_measurements": {"summary": "This method failed its check, against internal photoemission from one group on 12 channels and photoemission from seven groups on silicon. Between channels, a change in the insulator's conduction edge over the channel's valence edge was 0.68 eV off (root mean square), where 0.5 was allowed and predicting no change gives 0.70. A change of insulator was 0.69 eV off for electrons, against 0.64, and 0.87 for holes, against 0.92. Without silica, both were about twice as far off as predicting no change. Against internal photoemission, the conduction edges of insulators other than silica lay 0.5 eV too low on silicon, on average, and 0.5 eV too high on germanium. Barriers for holes were 0.7 eV too high on average, and Al₂O₃'s and HfO₂'s on silicon 0.9 to 2.3 eV too high. Nine of the alloy channels weren't compared, SiGe among them. The channel's gap, which the barrier for electrons subtracts, is unchecked, as are the density, the permittivity and the bonds.", "properties": {}}, "known_limit": "Where our DFT code holds a lanthanide's 4f shell in the core, it uses pslibrary's PAW files with an added f projector. That projector was set by agreement with VASP, so a repeat in VASP isn't wholly independent.", "caveats": ["The learned potential treated Dy as Y. DFT has Dy with its 4f shell in the core, so the edges leave out any 4f levels.", "By our own rule, a cell is partly crystallised if its cations' strongest Bragg peak is over half a perfect crystal's. Glassy ones have 0.15 to 0.4 of it, and some lie between.", "The hybrid's gaps of these glasses can miss those of real films by about 2 eV either way. Silica's is 9.9 eV against a measured 8.9 (Afanas'ev and Stesmans, 2000)."], "quench_ps": 14.1, "partly_crystallised": true, "density_g_cm3": 6.507, "optical_permittivity_zz": 4.392, "gap_ev": {"r2scan": 3.873, "hse06": 4.779, "dielectric_dependent_pbe0": 5.351, "dielectric_dependent_pbe0_with_vibrations": 4.811}, "cations": {"Dy": {"anions_around": 6.714, "median_bond_angstrom": 2.324}, "Zr": {"anions_around": 6.238, "median_bond_angstrom": 2.128}}, "largest_force_left_ev_angstrom": 0.027, "structure_from_learned_potential": {"lattice_angstrom": [[10.978, 0.0, 0.0], [0.0, 10.978, 0.0], [0.0, 0.0, 10.978]], "sites_fractional": [["O", 0.536, 0.6912, 0.3575], ["Dy", 0.9417, 0.4771, 0.3308], ["Zr", 0.6331, 0.1849, 0.699], ["O", 0.5187, 0.0482, 0.7372], ["Zr", 0.4499, 0.3269, 0.9518], ["O", 0.7749, 0.4657, 0.83], ["O", 0.3219, 0.2674, 0.0885], ["O", 0.0126, 0.0316, 0.2924], ["Dy", 0.9265, 0.1897, 0.2143], ["O", 0.7202, 0.1118, 0.5386], ["Zr", 0.8621, 0.7244, 0.5199], ["Zr", 0.4252, 0.5234, 0.3729], ["Zr", 0.1518, 0.0829, 0.7124], ["O", 0.8306, 0.7091, 0.9533], ["O", 0.4823, 0.8343, 0.6103], ["Zr", 0.6587, 0.1153, 0.1067], ["O", 0.7983, 0.2336, 0.051], ["Dy", 0.1514, 0.7985, 0.8714], ["Zr", 0.175, 0.4639, 0.8414], ["O", 0.255, 0.0483, 0.8619], ["O", 0.5597, 0.4485, 0.0194], ["O", 0.0247, 0.6489, 0.4342], ["N", 0.5404, 0.3376, 0.7765], ["O", 0.7307, 0.3529, 0.6004], ["Dy", 0.3814, 0.664, 0.6325], ["N", 0.0774, 0.8161, 0.0753], ["Zr", 0.1096, 0.5688, 0.5869], ["Zr", 0.6417, 0.491, 0.6896], ["Dy", 0.4561, 0.6458, 0.9656], ["O", 0.5917, 0.4538, 0.318], ["O", 0.7762, 0.921, 0.7468], ["O", 0.8314, 0.5403, 0.1555], ["O", 0.2194, 0.6446, 0.7471], ["Dy", 0.4108, 0.026, 0.5582], ["Dy", 0.9247, 0.3129, 0.6633], ["O", 0.0177, 0.1256, 0.5687], ["Zr", 0.1092, 0.9813, 0.443], ["O", 0.7933, 0.6027, 0.4033], ["N", 0.2725, 0.6029, 0.4732], ["Dy", 0.6571, 0.2606, 0.3936], ["O", 0.5713, 0.9481, 0.1172], ["O", 0.0744, 0.5688, 0.1968], ["O", 0.1966, 0.8805, 0.3207], ["O", 0.0253, 0.4095, 0.5078], ["Zr", 0.1823, 0.1933, 0.9738], ["Zr", 0.8477, 0.0048, 0.6057], ["O", 0.8274, 0.3182, 0.3251], ["O", 0.7383, 0.0829, 0.272], ["N", 0.7504, 0.6545, 0.6662], ["O", 0.4728, 0.0297, 0.3666], ["O", 0.0798, 0.3215, 0.2689], ["Zr", 0.3758, 0.1525, 0.2533], ["O", 0.0535, 0.6179, 0.9261], ["Zr", 0.3908, 0.3293, 0.6595], ["Dy", 0.438, 0.9757, 0.9341], ["O", 0.2374, 0.4309, 0.6491], ["O", 0.5445, 0.2173, 0.2197], ["O", 0.2747, 0.1856, 0.6125], ["O", 0.338, 0.3455, 0.3365], ["N", 0.0392, 0.1, 0.047], ["O", 0.3353, 0.5816, 0.2229], ["O", 0.526, 0.6277, 0.7722], ["O", 0.0522, 0.2036, 0.8152], ["Dy", 0.1883, 0.6882, 0.3124], ["Zr", 0.6353, 0.8056, 0.7103], ["O", 0.7865, 0.9923, 0.0084], ["Dy", 0.2212, 0.4304, 0.153], ["Dy", 0.749, 0.4227, 0.0198], ["Dy", 0.1766, 0.2927, 0.4457], ["N", 0.0128, 0.4741, 0.7411], ["Zr", 0.9705, 0.6693, 0.0792], ["O", 0.237, 0.1154, 0.3785], ["O", 0.8162, 0.1587, 0.76], ["O", 0.507, 0.2198, 0.5545], ["Zr", 0.6708, 0.6157, 0.2629], ["O", 0.2187, 0.9477, 0.5961], ["O", 0.0211, 0.9609, 0.7961], ["Zr", 0.7012, 0.8229, 0.0421], ["O", 0.2959, 0.0429, 0.1168], ["O", 0.3329, 0.8033, 0.9379], ["O", 0.2969, 0.3009, 0.8362], ["O", 0.112, 0.3666, 0.9906], ["O", 0.602, 0.6733, 0.0933], ["O", 0.9906, 0.7034, 0.6639], ["Dy", 0.6367, 0.9138, 0.3375], ["O", 0.9597, 0.8926, 0.5065], ["O", 0.4824, 0.4836, 0.5709], ["Zr", 0.9155, 0.0707, 0.9023], ["O", 0.3196, 0.5006, 0.9657], ["O", 0.7291, 0.8627, 0.5185], ["Zr", 0.8954, 0.6105, 0.795], ["O", 0.5306, 0.1599, 0.9727], ["O", 0.7586, 0.7943, 0.2213], ["Zr", 0.1288, 0.9678, 0.1592], ["O", 0.583, 0.8317, 0.8922]]}, "structure_after_r2scan": {"lattice_angstrom": [[11.032, -0.013, 0.406], [-0.013, 11.137, 0.486], [0.406, 0.486, 10.709]], "sites_fractional": [["O", 0.5206, 0.6845, 0.3767], ["Dy", 0.9288, 0.4701, 0.3373], ["Zr", 0.6341, 0.1945, 0.7162], ["O", 0.525, 0.0356, 0.7391], ["Zr", 0.4501, 0.3308, 0.9435], ["O", 0.7874, 0.4836, 0.8924], ["O", 0.3157, 0.2651, 0.0872], ["O", 0.0171, 0.0322, 0.3123], ["Dy", 0.9211, 0.1838, 0.2181], ["O", 0.7322, 0.1299, 0.543], ["Zr", 0.8708, 0.7264, 0.5262], ["Zr", 0.4121, 0.511, 0.3438], ["Zr", 0.155, 0.0855, 0.7191], ["O", 0.8426, 0.7323, 0.9593], ["O", 0.4997, 0.8455, 0.5738], ["Zr", 0.6598, 0.1091, 0.09], ["O", 0.8023, 0.2288, 0.0465], ["Dy", 0.1702, 0.792, 0.8105], ["Zr", 0.1808, 0.4634, 0.8313], ["O", 0.2633, 0.0616, 0.8625], ["O", 0.5644, 0.4632, 0.9663], ["O", 0.0205, 0.6487, 0.4254], ["N", 0.5261, 0.3459, 0.7633], ["O", 0.7443, 0.3628, 0.6699], ["Dy", 0.4084, 0.6619, 0.5771], ["N", 0.0716, 0.8074, 0.1258], ["Zr", 0.1145, 0.5649, 0.574], ["Zr", 0.6552, 0.4928, 0.7682], ["Dy", 0.4454, 0.646, 0.9757], ["O", 0.5879, 0.4606, 0.276], ["O", 0.7697, 0.9075, 0.7495], ["O", 0.8271, 0.5567, 0.1693], ["O", 0.2389, 0.6332, 0.7127], ["Dy", 0.4202, 0.0333, 0.5733], ["Dy", 0.9326, 0.3183, 0.6897], ["O", 0.0343, 0.128, 0.5711], ["Zr", 0.1204, 0.9732, 0.4579], ["O", 0.7882, 0.6055, 0.4202], ["N", 0.2684, 0.5971, 0.4461], ["Dy", 0.6379, 0.2291, 0.3759], ["O", 0.5565, 0.9509, 0.1043], ["O", 0.0694, 0.5572, 0.1961], ["O", 0.2035, 0.8749, 0.3348], ["O", 0.0158, 0.4084, 0.5126], ["Zr", 0.186, 0.1934, 0.9757], ["Zr", 0.8493, 0.0129, 0.616], ["O", 0.8005, 0.3258, 0.29], ["O", 0.725, 0.0784, 0.2704], ["N", 0.762, 0.6546, 0.687], ["O", 0.4867, 0.0616, 0.3714], ["O", 0.064, 0.3135, 0.2783], ["Zr", 0.3721, 0.1543, 0.2436], ["O", 0.0687, 0.6367, 0.92], ["Zr", 0.3905, 0.3329, 0.6428], ["Dy", 0.4352, 0.9715, 0.9335], ["O", 0.2195, 0.4101, 0.635], ["O", 0.5472, 0.2348, 0.1796], ["O", 0.2826, 0.1834, 0.6039], ["O", 0.329, 0.3429, 0.3221], ["N", 0.0381, 0.0967, 0.0586], ["O", 0.335, 0.5866, 0.1852], ["O", 0.5225, 0.6342, 0.7516], ["O", 0.0563, 0.2031, 0.8205], ["Dy", 0.1814, 0.6909, 0.2835], ["Zr", 0.633, 0.8012, 0.7035], ["O", 0.7843, 0.9856, 0.0136], ["Dy", 0.2107, 0.4277, 0.1457], ["Dy", 0.7176, 0.4148, 0.0944], ["Dy", 0.162, 0.2825, 0.4523], ["N", 0.0152, 0.4791, 0.7544], ["Zr", 0.9724, 0.6732, 0.0808], ["O", 0.2385, 0.1133, 0.3764], ["O", 0.8211, 0.1425, 0.7664], ["O", 0.5193, 0.2205, 0.5607], ["Zr", 0.6728, 0.6281, 0.2816], ["O", 0.2242, 0.9376, 0.6238], ["O", 0.0271, 0.9596, 0.8118], ["Zr", 0.6907, 0.8185, 0.0347], ["O", 0.2964, 0.0431, 0.1172], ["O", 0.325, 0.8033, 0.9177], ["O", 0.2978, 0.3047, 0.8333], ["O", 0.1117, 0.3617, 0.9928], ["O", 0.6004, 0.6634, 0.0993], ["O", 0.0075, 0.7046, 0.6595], ["Dy", 0.6202, 0.9045, 0.3595], ["O", 0.9646, 0.8969, 0.5291], ["O", 0.461, 0.4743, 0.5324], ["Zr", 0.9233, 0.07, 0.9166], ["O", 0.3213, 0.4935, 0.9556], ["O", 0.738, 0.8635, 0.5163], ["Zr", 0.9059, 0.6174, 0.8112], ["O", 0.554, 0.1666, 0.9373], ["O", 0.7307, 0.803, 0.2259], ["Zr", 0.1251, 0.9649, 0.1721], ["O", 0.5722, 0.8175, 0.8939]]}, "run_times": ["r²SCAN and HSE06 on the channel's crystal in our DFT code (8 atoms): 44 s on 16 vCPUs (Intel Xeon).", "melt, quench and vibrations of the glass with PET-MAD, 6 runs (95 atoms): 856 to 985 s each on 4 vCPUs (Intel Xeon).", "r²SCAN relaxation of the glass in our DFT code, 6 runs (95 atoms): 174 to 399 s each on 16 vCPUs (AMD EPYC, Intel Xeon).", "levels of the glass in our DFT code, once with HSE06 and twice with dielectric-dependent PBE0, 6 runs (95 atoms): 285 to 389 s each on 16 vCPUs (AMD EPYC, Intel Xeon).", "melt and quench of the insulator on the channel with PET-MAD, 10 runs (225 atoms): 520 to 1,247 s each on 16 vCPUs (AMD EPYC, Intel Xeon).", "r²SCAN relaxation of the stack in our DFT code, 10 runs (225 atoms): 283 to 446 s each on 16 vCPUs (AMD EPYC)."]}